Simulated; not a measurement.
{"formula": "BaS", "space_group": "Fm-3m", "property": "the electronic and static permittivities, Born charges and optical vibrations at Γ", "method": {"name": "the dielectric response, starting from the crystal as relaxed in r²SCAN+rVV10", "program": "our DFT code", "run_in": "r²SCAN+rVV10", "as_run": ["Our DFT code calculated the response to a field by perturbation theory in r²SCAN, and the vibrations at Γ from displacements in r²SCAN+rVV10, for the relaxed crystal."], "by_quantity": ["birefringence: r²SCAN, of the electrons alone, at long wavelengths; in size", "electronic permittivity: r²SCAN", "refractive index: r²SCAN, of the electrons alone, at long wavelengths"], "in_general": "Perturbation theory gives the electronic permittivity and, except in most magnets, the Born charges. Where it can't take the ground state's functional, another stands in. Harmonic vibrations give the ions' part. Against measurements, r²SCAN's electronic permittivity was typically 5% off (HSE06's 2%), at worst 31% high or 66% low, and the top frequency 3%. Across 120 crystals, r²SCAN's static permittivity was typically 4% off below 20, and 21% above. Our DFT code gives the electrons' response and force constants. A repeat uses VASP. Our own scripts take slopes where runs give only forces or Berry phases, impose symmetry and sum rules, find the modes, and apply Gonze and Lee's formulas."}, "notes": ["Our DFT code calculated the response to a field by perturbation theory in r²SCAN, and the vibrations at Γ from displacements in r²SCAN+rVV10, for the relaxed crystal."], "structure": {"cell": {"a": 6.392}, "sites": [["Ba", "4a", 0, 0, 0], ["S", "4b", 0.5, 0.5, 0.5]], "relaxed_in": "r²SCAN+rVV10", "starting_structure": "a measured one from the Crystallography Open Database"}, "values": {"electronic_permittivity": "4.41 (in r²SCAN)", "static_permittivity": 12.6, "refractive_index": "2.1 (in r²SCAN)", "birefringence": "0 (in r²SCAN)", "lowest_optical_vibration_at_Γ_in_cm⁻¹": 152, "highest_vibration_at_Γ_without_the_longitudinal_shift_in_cm⁻¹": 152, "highest_vibration_at_Γ_with_the_longitudinal_shift_in_cm⁻¹": 258}, "notes_on_the_results": {"notes": ["Electronic permittivity ε∞, with the ions held: 4.41. Well below the gap and above the vibrations, the mean gives a refractive index of 2.100.", "Born charges in e, as means over directions: Ba +2.56, S −2.56.", "Static permittivity, with the ions free and the cell held: 12.6. The ions' part comes from the vibration at 152 cm⁻¹, whose kinetic energy is 81% S and 19% Ba.", "Optical vibrations at Γ, without the longitudinal shift, in cm⁻¹: 152* (×3). Those marked * are infrared-active. With the field that a long polar wave brings, the highest frequency in any direction is 258 cm⁻¹."]}, "run_times": {"this_calculation": ["Our DFT code, r²SCAN+rVV10 finite-difference Γ-point phonons with their ground state (2 atoms, 6×6×6 k-mesh): 12 s on 4 vCPUs (Intel Xeon).", "Our DFT code, r²SCAN DFPT permittivity and Born charges with their ground state (2 atoms, 6×6×6 k-mesh, 6×6×6 k-mesh for the field's response in a reduced basis): 13 s on 4 vCPUs (Intel Xeon).", "Together these used 1.7 vCPU-minutes."]}}